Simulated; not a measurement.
{"formula": "YCuSc4S8", "space_group": "R3m", "property": "band gap under pressure", "method": {"name": "r²SCAN, from cells of slightly less and more volume with the shape and atoms relaxed, at 0 K", "program": "dft", "known_error": "In our tests of r²SCAN on nine mostly stiff crystals without moments, the gap's dE/d ln V was on average 1.0 eV from the measured one and its dE/dP 7 meV per GPa, though a soft crystal's error per GPa can be many times that."}, "notes": ["The remaining notes are on the crystal's structure and ground state.", "r²SCAN puts Cu's and Ag's filled d levels too high, so such a compound's gap is typically 0.6 to 1.1 eV too narrow, and can close."], "caution": "Some of these results are doubtful; see the notes after them.", "structure": {"cell": {"a": 7.514, "c": 18.764}, "sites": [["Y", "3a", 0, 0, 0], ["Cu", "3a", 0, 0, 0.3724], ["Sc", "3a", 0, 0, 0.6245], ["Sc", "9b", 0.1744, 0.8256, 0.8285], ["S", "3a", 0, 0, 0.243], ["S", "3a", 0, 0, 0.7562], ["S", "9b", 0.1652, 0.8348, 0.0855], ["S", "9b", 0.1726, 0.8274, 0.5735]], "relaxed_in": "r²SCAN", "starting_structure": "a calculated one from the Alexandria database"}, "values": {"gap_slope_with_pressure_meV_per_GPa": -7.2, "gap_slope_with_log_volume_eV": 0.54, "least_direct_gap_slope_with_log_volume_eV": 0.54, "hydrostatic_bulk_modulus_GPa": 74.8}, "ground_state": {"method": "r²SCAN", "program": "dft", "energy_above_hull_meV_per_atom": 65, "band_gap_eV": 1.25, "magnetic_order": "none"}, "notes_on_the_results": {"notes": ["With 2% less and more volume (steps of 0.02 in ln V), and the shape and atoms relaxed, the pressure changes by +1.57 and −1.42 GPa, which is a bulk modulus of 74.8 GPa. Each 1% of volume changes a by 0.35% and c by 0.30%.", "The r²SCAN gap changes by −12 meV when squeezed and by +9 meV when stretched, so dE/d ln V is 0.54 eV and dE/dP is −7.2 meV per GPa.", "The gap stays direct, so the least direct gap has nearly the same slope.", "A slope of under 1 eV in the volume is within the method's error, so even its sign is unsure."]}, "run_times": {"this_property": ["r²SCAN relaxation in a fixed cell, 5 runs (14 atoms, 5×5×5 k-mesh): from 12 s (3 steps) to 20 s (5 steps) on 16 vCPUs (AMD EPYC), summing to 86 s.", "r²SCAN single point with band energies, 3 runs (14 atoms, 3×3×3 k-mesh, bands at 13 k-points): 9 to 11 s each on 4 vCPUs (AMD EPYC), summing to 31 s.", "Together these used 25 vCPU-minutes."]}}